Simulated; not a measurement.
{"formula": "Fe2(NH3)10OCl4·8NH3", "space_group": "P-1", "property": "altermagnetism and spin splitting", "method": {"name": "r²SCAN+U+rVV10 (U = 2.5 eV on Fe)", "program": "dft", "known_error": "Its classing of a given order agreed with a second analysis for all 137 antiferromagnets in our tests, so it is as sure as the calculated order and structure."}, "notes": ["The remaining notes are on the crystal's structure and ground state.", "In our tests on oxides, the gap in r²SCAN with a U missed measured ones by 0.5 eV on average, and was about as often too wide as too narrow.", "r²SCAN+U+rVV10 can choose the wrong magnetic order, or give one to a crystal that really has none."], "caution": "The crystal's structure or ground state is in some doubt; see the notes after the results.", "values": {"is_altermagnet": false, "largest_spin_moment_within_a_sphere_μB": 3.74}, "structure": {"cell": {"a": 8.402, "b": 9.197, "c": 10.496, "alpha": 112.99, "beta": 105.94, "gamma": 93.1}, "sites": [["Fe", "2i", 0.1252, 0.1292, 0.9574], ["O", "1a", 0, 0, 0], ["N", "2i", 0.0171, 0.3374, 0.6353], ["N", "2i", 0.085, 0.8192, 0.1814], ["N", "2i", 0.1353, 0.3433, 0.1463], ["N", "2i", 0.1406, 0.9265, 0.7705], ["N", "2i", 0.2843, 0.2777, 0.8971], ["N", "2i", 0.3156, 0.6097, 0.5608], ["N", "2i", 0.3507, 0.9727, 0.5948], ["N", "2i", 0.3609, 0.0979, 0.0906], ["N", "2i", 0.4362, 0.5893, 0.2352], ["H", "2i", 0.0222, 0.38, 0.1332], ["H", "2i", 0.0212, 0.879, 0.6992], ["H", "2i", 0.0559, 0.7625, 0.242], ["H", "2i", 0.0869, 0.6407, 0.4281], ["H", "2i", 0.081, 0.2778, 0.5672], ["H", "2i", 0.0933, 0.446, 0.7025], ["H", "2i", 0.161, 0.9274, 0.2529], ["H", "2i", 0.154, 0.7546, 0.1208], ["H", "2i", 0.1545, 0.3104, 0.231], ["H", "2i", 0.179, 0.8412, 0.8054], ["H", "2i", 0.2172, 0.9449, 0.7145], ["H", "2i", 0.2306, 0.4391, 0.1792], ["H", "2i", 0.2541, 0.3872, 0.9096], ["H", "2i", 0.2749, 0.2177, 0.79], ["H", "2i", 0.2935, 0.8588, 0.521], ["H", "2i", 0.3028, 0.4878, 0.5125], ["H", "2i", 0.3121, 0.6373, 0.6637], ["H", "2i", 0.3295, 0.0441, 0.5404], ["H", "2i", 0.3543, 0.1352, 0.1942], ["H", "2i", 0.364, 0.978, 0.0543], ["H", "2i", 0.4092, 0.2988, 0.9546], ["H", "2i", 0.4181, 0.6599, 0.1802], ["H", "2i", 0.4345, 0.6543, 0.5715], ["H", "2i", 0.4708, 0.1569, 0.0965], ["H", "2i", 0.4899, 0.6627, 0.3433], ["H", "2i", 0.4759, 0.9692, 0.6202], ["H", "2i", 0.4746, 0.4742, 0.7952], ["Cl", "2i", 0.2803, 0.2005, 0.4049], ["Cl", "2i", 0.3012, 0.6799, 0.9281]], "relaxed_in": "r²SCAN+U+rVV10 (U = 2.5 eV on Fe)", "starting_structure": "a calculated one from the Materials Project"}, "ground_state": {"method": "r²SCAN+U+rVV10", "program": "dft", "energy_above_hull_meV_per_atom": 0, "magnetic_order": "antiferromagnetic"}, "notes_on_the_results": {"notes": ["In the calculated order, spins are opposed in all of the Fe–Fe pairs at 3.61 Å. The real crystal's pattern can be another.", "It isn't an altermagnet, since an inversion takes one spin's atoms to the other's, which makes the two spins' bands the same at every k-point. None of the orders that were searched is one.", "The remaining notes are on the crystal's structure and ground state.", "The lowest calculated mixture of competing phases rests on the fitted energy of Fe, with which that metal's compounds are usually off by 0.1 eV for each of its atoms, and seldom by over 0.3. Alloys and other metal-rich compounds of Fe are left out in r²SCAN+U+rVV10, and one of them might lower the mixture."]}}